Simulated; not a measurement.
{"property": "formation energy and charge levels of a defect in a 2D semiconductor or insulator", "host": "monolayer WSe₂ (2H)", "formula": "WSe2", "defect": "Re on a site of W beside C on a site of Se", "symbol": "Re_W–C_Se", "series": ["Atoms on a site of W, beside C on a site of Se, in monolayer WSe₂, with what is put in changing", "Monolayers with Re on the site of a cation beside C on the site of an anion, with the host changing"], "method": "Plane-wave PAW DFT in our DFT code, on a free-standing monolayer that repeats only in its plane, with no symmetry and no vibrations. r²SCAN+rVV10 made 61 rough relaxations in a cell of 48 sites at one k-point, from different sites, remade bonds, random moves and net spins, and from the lowest neutral shapes among 120 relaxations in a learned potential. The search had no starts from the learned potential PET-MAD. In 3,051 other cases its starts gave a neutral form over 0.1 eV (4% of a typical gap) below the other first starts' in 1.0%, and such a form of another defect in 2.4%. That test covered only neutral states. r²SCAN+rVV10 relaxed the lowest few at each charge in the main cell of 108 sites at Γ, and HSE06, which has no dispersion here, relaxed the lowest few of those, and each charge's shape at the next. r²SCAN+rVV10 also tried HSE06's lowest. rev-vdW-DF2 relaxed only r²SCAN+rVV10's lowest, or failing that HSE06's. Each of these three functionals has its own lattice, which is held. Forces were brought under 0.025 eV/Å. The charges from −2 to +2 were tried. The screened hybrid is a single point on HSE06's structure. It is r²SCAN with a share of exact exchange that follows the sheet's calculated screening, from 6% at short range to 100% at long range. Spin–orbit coupling is only in the values that name it, which are single points with any moment along the normal. Each listed charge's lowest state in the main cell was tested by our DFT code's search for lower electronic states. A charged cell is corrected to a lone defect by our own form of the dielectric-slab correction (after Komsa and others, Phys. Rev. X 4, 031044), with r²SCAN+rVV10's static polarisabilities and the far atoms' potentials. The large cell has 243 sites.", "lab_check_and_known_error": "This kind missed its lab check for levels, sites and ionisation energies, and passed it for the type of doping. The levels were measured by tunnelling in Mo and W dichalcogenides on substrates, while these sheets are free, and are themselves uncertain by 0.1 to 0.35 eV. With spin–orbit shifts added, HSE06's one-electron levels missed 21 measured depths by 0.30 eV on average (14% of the gap, against a mark of 10%), mostly by being shallower, and ordered 87% of clearly different pairs rightly. Its charge transition levels missed 12 by 0.29 eV (15%), the screened hybrid's by 0.27 (14%), and both ordered only 55% rightly. HSE06 had the measured type of doping in 24 of 26 cases, and the site, shape or spin in 10 of 14, some of them measured on thicker crystals, and two hosts' ionisation energies missed by 3% on average. Before doubtful measurements were set aside those were 25 of 29, 10 of 15 and, for three hosts, 6%. No formation energy was checked against a measurement. In r²SCAN+rVV10, and mostly in Mo and W dichalcogenides, a cell about twice as large moved formation energies and levels by 0.02 eV on average (under 1% of the mean energy or gap), though a shallow carrier's can move by 0.2. In that functional VASP repeated 49 formation energies to 0.02 eV on average (0.7% of their mean size), and 99 levels to under 0.01 eV (0.3% of the gap). In 59 cases from across this kind, a search with three times the starts found an HSE06 state that was over 0.1 eV lower (4% of a typical gap) at 10 of 195 charges, by up to 0.85 eV, though at none in a Mo or W dichalcogenide.", "definitions": "A defect counts as named while its guests stay near their sites and no other atom leaves its own by most of a bond. Other defects of the same atoms, such as swaps, weren't searched in full. Charge transition levels are thermodynamic, between the lowest shapes and spins found at each charge, and include the weakly screened energy of charging a sheet in vacuum. Of the band gaps, only the screened hybrid's and G₀W₀'s have that energy too, so a level just beyond another method's edge (a negative depth) can be inside a free sheet's gap. The screened hybrid's depths can be a few tenths of an eV too large, as its gap is mostly wider than G₀W₀'s and lacks spin–orbit coupling. A substrate or a dielectric would narrow the gap, and make donors and acceptors shallower. A carrier spreads over the cell if its mean weight on the outer half of the atoms is over 60% of that on all. A charge that is only such a carrier isn't counted, and a method that doesn't hold a charge has no value for its levels. A defect that is positive at mid-gap acts as a donor, and one that is negative as an acceptor, while a neutral one may still be a deep trap. There two charges are given where a level lies within 0.1 eV, and a neutral defect's spread carrier counts as given up. The screening length is 2π times the in-plane polarisability. One-electron levels are Kohn–Sham eigenvalues above that method's valence band, aligned by the far atoms with no charge correction. They're among the ten bands on either side of the last filled one, less those that spread over the cell. Without spin or spin–orbit coupling each holds two electrons. HSE06's solid reservoirs have r²SCAN+rVV10's cells, which are scaled to its own minimum unless they hold layers, chains or molecules. In a limit that is rich in one of the host's elements, the monolayer sets the other's, and no further compound is considered. A method in which the monolayer is unstable against its elements has no such limits. Heights count from the bent sheet, and nearest atoms are in Å from the defect's middle, with z along the normal. Moments are Hirshfeld's. A small v is a vacancy.", "notes": ["HSE06 suits metals poorly, so its formation energies that rest on metallic Re are less sure, though the levels don't rest on that. In HSE06, r²SCAN+rVV10 and rev-vdW-DF2 that metal has a cohesion of about 6.8, 8.0 and 8.1 eV an atom.", "At the charge +2, r²SCAN+rVV10 didn't hold a further hole at the defect.", "At the charge -2, r²SCAN+rVV10 didn't hold a further electron at the defect."], "host_values": {"lattice_constants_Å": {"HSE06": [3.287], "r²SCAN+rVV10": [3.299], "rev-vdW-DF2": [3.304]}, "bonds_in_HSE06_Å": {"W–Se": [2.52]}, "band_gap_eV": {"HSE06": 2.08, "screened hybrid": 2.58, "r²SCAN+rVV10": 1.7, "rev-vdW-DF2": 1.6, "r²SCAN+rVV10 with spin–orbit coupling": 1.41, "G₀W₀ from r²SCAN, on HSE06's structure": 2.35}, "valence_band_from_the_vacuum_eV": {"HSE06": -5.47, "screened hybrid": -5.77, "r²SCAN+rVV10": -5.34, "rev-vdW-DF2": -5.31, "r²SCAN+rVV10 with spin–orbit coupling": -5.09}, "static_screening_length_in_r²SCAN+rVV10_Å": 44.1, "formation_energy_eV_per_formula_unit": {"HSE06": -1.94, "r²SCAN+rVV10": -1.62, "rev-vdW-DF2": -1.48}}, "formation_energy_when_neutral_eV": {"from hcp Re, graphite, bcc W and solid Se (P3_121)": {"HSE06": 3.88, "r²SCAN+rVV10": 3.74, "rev-vdW-DF2": 3.59, "r²SCAN+rVV10 in the large cell": 3.74}, "on the two limits": "They are lower bounds, since a guest's own compounds with the host's elements may form first, which can raise them by several eV.", "W-rich, with Re from hcp Re and C from graphite": {"HSE06": 2.91, "r²SCAN+rVV10": 2.93, "rev-vdW-DF2": 2.85}, "Se-rich, with Re from hcp Re and C from graphite": {"HSE06": 1.94, "r²SCAN+rVV10": 2.12, "rev-vdW-DF2": 2.11}}, "energy_to_part_it_into_its_two_neutral_defects_eV": {"HSE06": 0.93, "r²SCAN+rVV10": 0.92, "rev-vdW-DF2": 0.88}, "charge_with_the_Fermi_level_at_mid_gap": {"HSE06": "0", "screened hybrid": "0", "r²SCAN+rVV10": "0", "rev-vdW-DF2": "0"}, "charges_stable_within_the_gap": {"HSE06": [1, 0, -1], "screened hybrid": [1, 0, -1]}, "charge_transition_levels": [{"transition": "(+1/0)", "from_the_vacuum_eV": {"HSE06": -5.09, "screened hybrid": -5.15, "r²SCAN+rVV10": -5.13, "rev-vdW-DF2": -5.12, "r²SCAN+rVV10 with spin–orbit coupling": -5.11, "r²SCAN+rVV10 in the large cell": -5.13}, "above_the_valence_band_eV": {"HSE06": 0.38, "screened hybrid": 0.62, "r²SCAN+rVV10": 0.21, "rev-vdW-DF2": 0.2, "r²SCAN+rVV10 with spin–orbit coupling": -0.02, "r²SCAN+rVV10 in the large cell": 0.21}, "below_the_conduction_band_eV": {"HSE06": 1.69, "screened hybrid": 1.96, "r²SCAN+rVV10": 1.49, "rev-vdW-DF2": 1.4, "r²SCAN+rVV10 with spin–orbit coupling": 1.44, "r²SCAN+rVV10 in the large cell": 1.49}}, {"transition": "(0/-1)", "from_the_vacuum_eV": {"HSE06": -4.0, "screened hybrid": -4.04, "r²SCAN+rVV10": -4.09, "rev-vdW-DF2": -4.2, "r²SCAN+rVV10 with spin–orbit coupling": -4.08, "r²SCAN+rVV10 in the large cell": -4.09}, "above_the_valence_band_eV": {"HSE06": 1.47, "screened hybrid": 1.73, "r²SCAN+rVV10": 1.26, "rev-vdW-DF2": 1.11, "r²SCAN+rVV10 with spin–orbit coupling": 1.01, "r²SCAN+rVV10 in the large cell": 1.25}, "below_the_conduction_band_eV": {"HSE06": 0.61, "screened hybrid": 0.85, "r²SCAN+rVV10": 0.44, "rev-vdW-DF2": 0.48, "r²SCAN+rVV10 with spin–orbit coupling": 0.4, "r²SCAN+rVV10 in the large cell": 0.45}}], "agreement_of_the_methods": "HSE06, r²SCAN+rVV10 and rev-vdW-DF2 agree on the sign of the formation energy from the elements, and span 0.29 eV, or 7% of the largest. HSE06, screened hybrid, r²SCAN+rVV10 and rev-vdW-DF2 agree on its charge at mid-gap. From the vacuum, the 4 functionals' (+1/0) levels span 0.06 eV, or 3% of HSE06's gap. From the vacuum, the 4 functionals' (0/-1) levels span 0.20 eV, or 10% of HSE06's gap.", "states": [{"charge": 1, "method": "HSE06", "net_spin_μB": 0, "structure": "One Re lies 0.07 Å along the normal and 0.07 Å sideways from a site of W, with 1 C at 2.01 Å, 5 Se at 2.51 Å and 6 W at 3.17 (×2), 3.29 (×2) and 3.33 (×2) Å. One C lies 0.90 Å inwards from a site of Se, with 1 Re at 2.01 Å and 2 W at 2.01 Å. The two sites are 2.52 Å apart. The Re and the C are 2.01 Å apart.", "Bader_charges_e": ["Re +0.82", "C -0.99"], "one_electron_levels_in_the_gap_eV": {"HSE06": ["1.07: empty, 38% on Se, 35% on W, 25% on C", "1.80: empty, 66% on W, 17% on Se, 15% on Re"], "r²SCAN+rVV10 with spin–orbit coupling": ["0.46 (×2): empty", "1.16 (×2): empty", "1.41 (×2): empty"]}, "charge_correction_eV": 0.73, "nearest_atoms": ["Re 0.00 -0.92 -0.13", "C 0.00 0.92 0.69", "W -1.61 1.81 -0.12", "W 1.61 1.81 -0.12", "Se 1.60 -1.86 1.57", "Se -1.60 -1.86 1.57", "Se 1.65 -1.94 -1.71", "Se -1.65 -1.94 -1.71", "Se 0.00 0.89 -1.89", "Se -1.61 3.69 1.59", "Se 1.61 3.69 1.59", "Se 3.24 0.90 1.59", "Se -3.24 0.90 1.59", "W 1.65 -3.81 -0.03", "W -1.65 -3.81 -0.03", "W 3.29 -0.99 -0.06", "W -3.29 -0.99 -0.06", "W 0.00 4.71 -0.05"]}, {"charge": 0, "method": "HSE06", "net_spin_μB": 1, "structure": "One Re lies 0.06 Å along the normal and 0.11 Å sideways from a site of W, with 1 C at 2.02 Å, 5 Se at 2.52 Å and 6 W at 3.09 (×2), 3.29 (×2) and 3.37 (×2) Å. One C lies 0.75 Å inwards from a site of Se, with 1 Re at 2.02 Å and 2 W at 2.03 Å. The two sites are 2.52 Å apart. The Re and the C are 2.02 Å apart.", "largest_moments_μB": ["C 0.41", "W 0.07", "W 0.07", "Se 0.07", "W 0.06", "W 0.06"], "Bader_charges_e": ["Re +0.84", "C -1.03"], "one_electron_levels_in_the_gap_eV": {"HSE06": ["0.44: up, filled, 41% on W, 34% on Se, 23% on C", "1.46: down, empty, 38% on Se, 37% on W, 20% on C"], "r²SCAN+rVV10 with spin–orbit coupling": ["0.22: filled", "0.84: empty"]}, "nearest_atoms": ["Re 0.00 -0.89 -0.12", "C 0.00 0.89 0.84", "W -1.56 1.78 -0.11", "W 1.56 1.78 -0.11", "Se 1.58 -1.86 1.57", "Se -1.58 -1.86 1.57", "Se 1.64 -1.94 -1.71", "Se -1.64 -1.94 -1.70", "Se 0.00 0.88 -1.92", "Se -1.61 3.66 1.59", "Se 1.61 3.66 1.59", "Se 3.22 0.90 1.60", "Se -3.22 0.90 1.60", "W 1.64 -3.83 -0.03", "W -1.64 -3.83 -0.03", "W 3.29 -1.00 -0.05", "W -3.29 -1.00 -0.05", "W 0.00 4.68 -0.05"]}, {"charge": -1, "method": "HSE06", "net_spin_μB": 0, "structure": "One Re lies 0.25 Å sideways from a site of W, with 1 C at 1.92 Å, 5 Se at 2.52 (×3) and 2.55 (×2) Å and 6 W at 2.98 (×2), 3.28 (×2) and 3.52 (×2) Å. One C lies 0.71 Å inwards from a site of Se, with 1 Re at 1.92 Å and 2 W at 2.04 Å. The two sites are 2.52 Å apart. The Re and the C are 1.93 Å apart.", "Bader_charges_e": ["Re +0.91", "C -1.07"], "one_electron_levels_in_the_gap_eV": {"HSE06": ["0.81: filled, 43% on W, 36% on Se, 17% on C"], "r²SCAN+rVV10 with spin–orbit coupling": ["0.54 (×2): filled"]}, "charge_correction_eV": 0.76, "nearest_atoms": ["Re 0.00 -0.84 -0.06", "C 0.00 0.84 0.88", "W -1.55 1.71 -0.12", "W 1.55 1.71 -0.12", "Se 1.56 -1.96 1.58", "Se -1.56 -1.96 1.58", "Se 1.59 -2.02 -1.66", "Se -1.59 -2.02 -1.66", "Se 0.00 0.83 -1.95", "Se 3.20 0.83 1.60", "Se -3.20 0.83 1.60", "Se -1.61 3.59 1.59", "Se 1.61 3.59 1.59", "W 3.27 -1.07 -0.04", "W -3.27 -1.07 -0.04", "W -1.62 -3.96 -0.02", "W 1.62 -3.96 -0.02", "W 0.00 4.61 -0.06"]}], "run_times": ["r²SCAN+rVV10 single point in our DFT code (48 atoms): 18 s on 4 vCPUs (AMD EPYC).", "r²SCAN+rVV10 rough relaxations of the search, up to eight in turn, in our DFT code, 15 runs (48 atoms): 91 to 2,248 s each on 4 vCPUs (AMD EPYC 9755).", "relaxations with a learned potential, and not DFT (48 atoms): 3 s on one shared H100.", "r²SCAN+rVV10 single point in our DFT code, 5 runs (108 atoms): 36 to 149 s each on 16 vCPUs (AMD EPYC, AMD EPYC 9755).", "r²SCAN+rVV10 relaxation in our DFT code, 9 runs (108 atoms): 88 to 527 s each on 16 vCPUs (AMD EPYC 9755, Intel Xeon 6975P-C).", "HSE06 single point in our DFT code (108 atoms): 14 s on one H200.", "HSE06 relaxation in our DFT code, 7 runs (108 atoms): 13 to 22 s each on one H100.", "HSE06 search for a lower electronic state in our DFT code, 3 runs (108 atoms): 38 to 56 s each on one H100.", "r²SCAN+rVV10 search for a lower electronic state in our DFT code, 3 runs (108 atoms): 382 to 660 s each on 16 vCPUs (AMD EPYC 9755, Intel Xeon 6975P-C).", "screened hybrid single point in our DFT code (108 atoms): 24 s on one H100.", "screened hybrid single point with a search for a lower electronic state in our DFT code, 3 runs (108 atoms): 43 to 98 s each on one H100.", "rev-vdW-DF2 single point in our DFT code (108 atoms): 27 s on 16 vCPUs (AMD EPYC).", "rev-vdW-DF2 relaxation with a search for a lower electronic state in our DFT code, 3 runs (108 atoms): 108 to 313 s each on 16 vCPUs (AMD EPYC 9755).", "r²SCAN+rVV10 spin–orbit single point in our DFT code (108 atoms): 14 s on one H100.", "r²SCAN+rVV10 spin–orbit single point with a search for a lower electronic state in our DFT code, 3 runs (108 atoms): 21 to 37 s each on one H100.", "r²SCAN+rVV10 single point in our DFT code (243 atoms): 13 s on one H200.", "r²SCAN+rVV10 relaxation in our DFT code, 3 runs (243 atoms): 19 to 34 s each on one H100."]}